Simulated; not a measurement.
{"formula": "La4Br5Cl", "space_group": "C2/m", "property": "relaxed structure and formation energy", "method": {"name": "r²SCAN+rVV10", "program": "dft"}, "notes": ["The hull is built from a list of measured and predicted phases of these elements, in the same method. Most of those were relaxed by a learned potential and then loosely by DFT, which in a few left the potential's cell as it was.", "The states at the Fermi level are averaged over about 0.1 eV.", "A label such as La1 counts that element's sites, in the structure's order.", "The formation energy is relative to double hcp La, solid Br₂ and Cl₂ molecules.", "Our list of phases has no other structure of this formula, so none was compared."], "structure": {"cell": {"a": 18.686, "b": 3.957, "c": 8.733, "beta": 107.2}, "sites": [["La", "4i", 0.1572, 0, 0.5743], ["La", "4i", 0.497, 0, 0.7299], ["Br", "2a", 0, 0, 0], ["Br", "4i", 0.3281, 0, 0.6924], ["Br", "4i", 0.3337, 0, 0.1518], ["Cl", "2c", 0, 0, 0.5]], "relaxed_in": "r²SCAN+rVV10", "before_relaxation": {"source": "a calculated one from the Alexandria database", "space_group": "C2/m", "cell": {"a": 18.747, "b": 4.028, "c": 8.807, "beta": 105.01}, "sites": [["La", "4i", 0.1551, 0, 0.5722], ["La", "4i", 0.4958, 0, 0.7262], ["Br", "2a", 0, 0, 0], ["Br", "4i", 0.3261, 0, 0.6856], ["Br", "4i", 0.3375, 0, 0.1614], ["Cl", "2c", 0, 0, 0.5]]}}, "values": {"formation_energy_eV_per_atom": -1.918, "energy_above_hull_meV_per_atom": 45, "cohesive_energy_eV_per_atom": 4.48, "band_gap_eV": 0.0, "states_at_fermi_level_per_eV_per_atom": 0.32, "unenhanced_sommerfeld_coefficient_mJ_per_K2_per_mol_of_atoms": 0.76, "density_g_per_cm3": 5.33, "volume_Å3_per_atom": 30.84, "magnetic_order": "none", "dimensions_of_bonding": 3, "is_polar": false, "nearest_neighbours_Å": {"La–Cl": 2.82, "La–Br": 3.02}, "neighbours": {"La1": "1 Cl at 2.82 Å, 5 Br (1 at 3.05, 2 at 3.07 and 2 at 3.13 Å) and 4 La (2 at 3.84 and 2 at 3.96 Å) [LaClBr₅ octahedron, angles 78 to 100°]", "La2": "2 Cl at 2.83 Å, 4 Br (1 at 3.02 and 3 at 3.07 Å) and 7 La at 3.84 to 4.14 Å [LaCl₂Br₄ octahedron, angles 80 to 99°]", "Br1": "4 La at 3.07 Å", "Br2": "4 La (1 at 3.05, 1 at 3.07 and 2 at 3.13 Å)", "Br3": "3 La (1 at 3.02 and 2 at 3.07 Å)", "Cl": "6 La (2 at 2.82 and 4 at 2.83 Å)"}, "lowest_mixture_of_other_formulas": [{"formula": "LaBr", "space_group": "P6_3/mmc", "share_of_atoms": 0.556, "formation_energy_eV_per_atom": -1.605, "structure_is_by_analogy": true}, {"formula": "La2Br5", "space_group": "P2_1/m", "share_of_atoms": 0.311, "formation_energy_eV_per_atom": -2.213, "structure_is_from": "the Materials Project"}, {"formula": "LaCl3", "space_group": "P6_3/m", "share_of_atoms": 0.133, "formation_energy_eV_per_atom": -2.871, "structure_is_from": "the Materials Project"}], "energy_above_that_mixture_meV_per_atom": 45}, "notes_on_the_results": {"notes": ["DFT reaches this structure both by itself and after a learned potential has taken the relaxation's first steps. No distortion of lower symmetry was looked for, except any that an order of spins or orbitals brings, so the crystal may be unstable against one.", "Through its 5 Br and 1 Cl, La1 shares edges with 8 La, and corners with 2 La (La–Cl/Br–La 167 to 180°). Through its 4 Br and 2 Cl, La2 shares edges with 8 La, and corners with 5 La (La–Cl/Br–La 167 to 180°).", "No lower state came from starting with parallel or opposed spins."], "on_the_method": {"known_error": "On compounds with a large volume per atom in our tests, it missed measured formation enthalpies by 0.06 eV per atom and volumes by 1.7% on average. Its competing phases and elements may have used any of our builds. Put on one zero, their energies agreed within 0.13 meV per atom in nine of ten, but about one magnetic run in fifty ended in another state."}}, "run_times": {"relaxation_and_ground_state": ["The learned potential PET-MAD, first guess at the structure, which DFT may not use (10 atoms): 10 s on 4 vCPUs (Intel Xeon).", "r²SCAN+rVV10 single point, 5 runs (10 atoms): from 8 s (80 k-points, light settings) to 14 s (36 k-points, spin-polarised) on 4 vCPUs (AMD EPYC), summing to 55 s.", "r²SCAN+rVV10 single point, 9 runs: from 5 s (10 atoms, 80 k-points, spin-polarised, light settings) to 43 s (20 atoms, 40 k-points, spin-polarised, light settings) on 16 vCPUs, summing to 3.0 min.", "r²SCAN+rVV10 relaxation, 2 runs (10 atoms): 17 s (135 k-points, 11 steps) and 37 s (60 k-points, 5 steps) on 16 vCPUs.", "r²SCAN+rVV10 single point with band energies (10 atoms, 160 k-points, bands at 225 k-points): 10 s on 16 vCPUs (AMD EPYC).", "Together these used 70 vCPU-minutes."]}}